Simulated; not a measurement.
{"material": "amorphous Sb₅₀Se₂₅Te₂₅", "nominal_atomic_percent": {"Sb": 50.0, "Se": 25.0, "Te": 25.0}, "how_its_cells_were_made": "A learned potential (a NEP) cooled 6 melts of about 100 atoms (starting temperature 1200 K) at 0.7 to 2.1 K/ps, under 0.3 GPa, and another, PET-MAD, annealed them. VASP, in r²SCAN+rVV10 without spin, then relaxed each glass's atoms and volume at 0 K. The melts were cooled under a load, which was chosen to bring six trial glasses near their measured densities. So fast a quench leaves more disorder than a real glass has, and the composition may really crystallise or unmix.", "cell": "Number 2 of 6. One cell's values scatter about the glass's.", "atoms_in_the_cell": {"Sb": 50, "Se": 25, "Te": 25}, "structure": {"method": "A learned potential's quench, last relaxed in r²SCAN+rVV10 by our DFT code.", "cubic_cell_side_angstrom": 14.958, "positions_angstrom": {"Sb": [[5.61, 5.88, 2.09], [0.62, 3.01, 6.7], [14.76, 3.99, 3.21], [3.08, 0.59, 13.95], [9.47, 1.34, 6.09], [6.17, 2.73, 7.77], [14.44, 0.32, 7.14], [14.81, 11.46, 3.69], [7.73, 8.89, 9.65], [6.55, 1.98, 11.72], [0.32, 7.79, 5.03], [3.07, 2.02, 5.54], [10.95, 14.36, 10.08], [3.65, 1.32, 8.31], [14.89, 5.02, 11.31], [13.64, 3.66, 0.48], [5.49, 6.63, 6.0], [8.01, 6.5, 0.64], [11.18, 7.47, 6.97], [12.17, 3.68, 7.77], [11.51, 6.39, 12.98], [8.13, 9.4, 0.73], [2.45, 9.52, 0.5], [11.78, 0.15, 12.79], [9.65, 3.92, 0.71], [9.73, 4.54, 3.58], [1.01, 0.68, 2.33], [2.01, 12.28, 9.15], [6.1, 8.3, 3.69], [4.64, 12.17, 4.51], [10.45, 9.58, 10.44], [8.0, 11.49, 8.36], [3.41, 6.04, 8.58], [5.91, 8.12, 12.4], [6.29, 1.04, 3.15], [1.38, 4.26, 13.73], [11.79, 13.11, 2.0], [3.77, 11.72, 12.97], [8.43, 0.44, 14.68], [2.11, 5.36, 2.15], [5.79, 12.84, 9.71], [14.28, 9.47, 8.74], [8.07, 13.13, 4.64], [11.57, 10.18, 7.82], [11.74, 8.97, 2.25], [3.97, 4.66, 12.46], [13.16, 12.52, 10.12], [9.2, 5.55, 9.75], [8.34, 7.12, 7.5], [12.67, 11.2, 12.66]], "Se": [[4.1, 12.82, 7.71], [4.47, 8.33, 7.74], [13.49, 5.99, 4.26], [1.06, 14.71, 9.14], [7.23, 1.0, 9.42], [9.26, 12.04, 10.66], [9.52, 1.7, 12.72], [3.88, 2.19, 11.47], [7.18, 2.53, 0.61], [2.78, 6.63, 11.04], [6.72, 10.99, 5.61], [13.28, 9.65, 4.81], [11.94, 2.17, 5.65], [1.9, 3.19, 8.98], [2.99, 13.88, 11.8], [4.72, 10.68, 10.75], [6.21, 14.81, 5.64], [13.41, 13.56, 4.08], [9.79, 3.25, 8.68], [11.54, 6.7, 9.48], [14.74, 7.19, 7.59], [7.19, 10.14, 13.4], [7.47, 6.15, 13.08], [10.55, 9.16, 14.79], [0.76, 1.75, 13.43]], "Te": [[11.74, 1.79, 1.27], [1.78, 13.52, 0.67], [4.18, 7.37, 14.69], [2.8, 5.64, 4.93], [0.74, 11.11, 6.93], [3.57, 9.6, 3.7], [14.47, 13.36, 12.47], [1.92, 14.51, 4.81], [1.52, 10.02, 12.77], [0.44, 7.88, 1.57], [7.0, 4.18, 4.16], [9.2, 0.79, 3.3], [10.59, 12.74, 13.86], [14.03, 7.52, 12.37], [6.02, 13.21, 2.13], [10.04, 13.64, 6.76], [12.02, 5.94, 0.81], [13.65, 11.11, 1.07], [12.38, 3.85, 12.11], [13.17, 1.59, 9.43], [10.12, 11.14, 3.19], [9.45, 7.4, 3.67], [5.89, 4.9, 9.6], [3.23, 2.38, 1.81], [6.32, 14.45, 13.09]]}}, "density": {"method": "The volume that VASP's r²SCAN+rVV10 gave after the learned potential's quench.", "known_error": "It was about 4% under the measured density in 32 chalcogenide glasses and films.", "g_per_cm3": 5.58}, "thermal_conductivity": {"method": "Calculated by the harmonic theory of Allen and Feldman, in r²SCAN+rVV10 without spin, by our plane-wave PAW DFT code. That relaxed the cell's atoms again at its volume, to 0.003 eV/Å, and found its force constants by perturbation theory, at 300 eV and Γ. They were interpolated to 4×4×4 wavevectors, with the long-ranged forces of the Born charges. A mode's diffusivity sums its couplings to the others by the heat flux, and we gave that sum's delta function a Gaussian's standard deviation of 0.29 meV, which is four spacings of the lower half of the modes. The modes have Bose–Einstein statistics, and the structure is frozen at every temperature. Anharmonicity, the long free paths of sound waves, any electrons' heat and a film's interfaces are left out.", "known_error": "It usually reads low, and it failed its check on changes. For about 35 chalcogenide glasses and films at room temperature, it gave a median of about 0.75 of the measured value, and 0.6 to 1.15 for eight in ten. Most bulk selenides read about 0.7, as did Ge₂Sb₂Te₅, the best-measured film, while one laboratory's films and two Te-rich glasses mostly read high. It followed the changes among bulk Ge–Ga–Se glasses, but among like tellurides it did worse than assuming none. Other temperatures are unchecked, and many such glasses soften or crystallise below 600 K.", "cautions": ["Some of these results are doubtful; see the notes after them."], "at_300_k_w_per_m_k": 0.148, "along_x_y_and_z_at_300_k_w_per_m_k": [0.153, 0.151, 0.14], "by_temperature_w_per_m_k": {"100 K": 0.138, "150 K": 0.144, "200 K": 0.146, "250 K": 0.147, "300 K": 0.148, "400 K": 0.149, "500 K": 0.149, "600 K": 0.149}, "notes_on_the_results": {"cautions": ["In this cell, some interpolated modes away from Γ are imaginary, and are left out."]}}, "dielectric_response": {"method": "Perturbation theory in r²SCAN+rVV10 by our DFT code, on one shifted k-point, with the ions' part from the harmonic modes at Γ. One soft mode can dominate that part in a cell.", "known_error": "These weren't checked against measurements, and defect levels in a quenched cell's gap can inflate them. In 99 chalcogenide cells the electronic constant was a median 6% above that of a method in VASP, and the static one 9%. In this cell, the program warned that the k-points may be too few for this response.", "electronic_dielectric_constant": 14.8, "static_dielectric_constant": 37.9, "mean_born_charges_e": {"Sb": 2.28, "Se": -2.45, "Te": -2.1}}, "notes_on_the_results": {"remarks": ["4 of the 6 melts showed Bragg peaks at first, and ended amorphous only when cooled again, faster."]}, "run_times": ["r²SCAN+rVV10 relaxation, perturbation theory with a field and Allen–Feldman sums in our DFT code (100 atoms): 2,948 s on 16 vCPUs (AMD EPYC)."]}